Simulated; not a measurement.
{"formula": "Na2CaOsCl8", "space_group": "P2/m", "property": "orbital make-up of the electronic states", "method": {"name": "r²SCAN+rVV10, with Löwdin's projections of the states", "program": "our DFT code", "known_error": "In our tests on 61 crystals, our DFT code and VASP agreed within 0.05 eV on a centre and 1 point on a share nine times in ten, but another choice of orbitals often changes a share by 10 to 60% of itself, and typically moves a centre by 0.1 eV, or by 0.3 for an early metal's d and 0.7 for a metal's p."}, "notes": ["Our DFT code projects the states on free atoms' orbitals, made orthogonal by Löwdin's method, and our own script averages over energy, so counts and shares are approximate.", "A shell's centre is the mean energy of the middle 80% of its filled states, over all its element's atoms, and its marks are the means around their 10% and 90% points. Its count includes its share of the bonds, so a formally empty shell has one too.", "Energies are from the valence-band top, and states are counted down to −12 eV, or −17 for Cl 3p. A shell may have gaps between its marks, so its centre is a mean and needn't be a level. Weight in a distant band can pull a mark far out, and the centre too.", "The shares of the highest filled and the lowest empty state are means over any states that are degenerate with them. Those within 0.3 eV can differ, since a flatter band nearby can outweigh that state.", "The rest of the states lies in shells that aren't named, such as most elements' outer s, or in no orbital, as between the atoms. Most metals' empty p shells aren't projected on, so their neighbours' counts and shares take in part of that weight.", "The empty d shell of Ca is projected on for the shares, and not for the counts.", "The d shell of Ca is wide enough to take in part of the neighbours' states, so its weight in the filled states can be too high.", "These states are calculated without spin–orbit coupling, which would split Os 5d.", "The remaining notes are on the crystal's structure and ground state.", "Without a U, the gap in r²SCAN+rVV10 of a compound with moments on an open d shell can be several times too narrow.", "With spin–orbit coupling a gap in r²SCAN+rVV10 is usually too narrow, so it needn't be nearer the real one than the gap without.", "The magnetic orders were compared without spin–orbit coupling, which is strong on Os, and can change which is lowest.", "r²SCAN+rVV10 can choose the wrong magnetic order, or give one to a crystal that really has none."], "caution": "The crystal's structure or ground state is in some doubt; see the notes after the results.", "values": {"filled_shells": {"Os 5d": {"electrons_per_atom": 6.0, "centre_eV": -3.31, "lower_mark_eV": -5.4, "upper_mark_eV": -0.2}, "Cl 3p": {"electrons_per_atom": 5.5, "centre_eV": -2.69, "lower_mark_eV": -4.9, "upper_mark_eV": -1.2}}, "shares_within_0.3_eV_of_the_valence_band_top_percent": {"Os 5d": 67, "Cl 3p": 30, "Ca 3d": 1, "the rest": 3}, "shares_within_0.3_eV_of_the_conduction_band_bottom_percent": {"Os 5d": 68, "Cl 3p": 29, "the rest": 2}, "shares_of_the_highest_filled_state_percent": {"Os 5d": 65, "Cl 3p": 32, "Ca 3d": 1, "the rest": 2}, "shares_of_the_lowest_empty_state_percent": {"Os 5d": 69, "Cl 3p": 27, "the rest": 4}}, "structure": {"cell": {"a": 6.023, "b": 7.914, "c": 6.277, "beta": 90.96}, "sites": [["Na", "2i", 0, 0.2489, 0], ["Ca", "1g", 0.5, 0, 0.5], ["Os", "1h", 0.5, 0.5, 0.5], ["Cl", "2m", 0.2359, 0, 0.1672], ["Cl", "2n", 0.2836, 0.5, 0.1927], ["Cl", "4o", 0.2729, 0.2879, 0.6451]], "relaxed_in": "r²SCAN+rVV10", "starting_structure": "a calculated one from the Alexandria database"}, "ground_state": {"method": "r²SCAN+rVV10", "program": "our DFT code", "energy_above_hull_meV_per_atom": 62, "magnetic_order": "antiferromagnetic"}, "notes_on_the_results": {"notes": ["The remaining notes are on the crystal's structure and ground state.", "By the formula's charges, its Os has four 5d electrons, and in an octahedron spin–orbit coupling usually leaves such an ion with no moment (J = 0). So the real crystal may well have no moments on Os, and no order of them. In our tests K₂OsBr₆ and Ba₂YIrO₆ kept their moments even with the coupling, though both are really non-magnetic (Warzanowski et al., doi:10.1103/PhysRevB.108.125120, 2023; and Hammerath et al., arXiv:1707.06027, 2017)."]}, "run_times": {"this_property": ["Our DFT code, r²SCAN+rVV10 single point with density of states, 2 runs (24 atoms, 4×4×4 k-mesh, 8×8×8 k-mesh for the density of states, spin-polarised): 56 s to 2.3 min each on 16 vCPUs.", "Of these, the runs added for the analysis of the shells (methods run: r²SCAN+rVV10) used 37 vCPU-minutes.", "Of these, the runs added for the analysis of the band edges (methods run: r²SCAN+rVV10) used 15 vCPU-minutes.", "A calculation may also rest on runs that weren't added for it."]}}